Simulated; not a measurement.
{"formula": "CaLaY", "space_group": "P4/nmm", "property": "a calculation that gave no result", "of": {"calculation": "the spins' linear response", "settings": {"transition": "Néel", "functional": "r2SCAN"}}, "method": {"name": "the spins' linear response, for the crystal as relaxed in r²SCAN", "program": "dft"}, "notes": ["The remaining notes are on the crystal's structure and ground state.", "r²SCAN can give a metal moments that are too large, or that the real one lacks, and can choose the wrong order."], "caution": "The crystal's structure or ground state is in some doubt; see the notes after the results.", "structure": {"origin_choice": 2, "cell": {"a": 3.731, "c": 16.513}, "sites": [["Ca", "2c", 0.25, 0.25, 0.0912], ["La", "2c", 0.25, 0.25, 0.73], ["Y", "2c", 0.25, 0.25, 0.4243]], "relaxed_in": "r²SCAN", "starting_structure": "a calculated one from the Alexandria database"}, "ground_state": {"method": "r²SCAN", "program": "dft", "energy_above_hull_meV_per_atom": 36, "magnetic_order": "antiferromagnetic"}, "notes_on_the_results": {"notes": ["The calculation in r²SCAN gave no ordering temperature. The response couldn't be completed, as happens where a moment dies on the finer mesh or the state is unstable, so there are no values.", "The remaining notes are on the crystal's structure and ground state.", "In its magnetic order, a distortion strains the crystal by up to 0.3% and shifts atoms by up to 0.03 Å, which is averaged out in the structure that is given."]}, "run_times": {"this_calculation": ["r²SCAN single point (12 atoms, 36 k-points, spin-polarised, light settings): 30 s on 4 vCPUs (AMD EPYC).", "r²SCAN single point with exchange couplings, stopped by an error (12 atoms, 200 k-points, spin-polarised): 15 min on 16 vCPUs (AMD EPYC).", "Together these used 4.1 vCPU-hours."]}}